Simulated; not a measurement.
{"series": "Loss of an alkene from NiPr2 in MCl3(NiPr2), in the gas", "what_changes": "the central atom, M", "about": "These values are gathered from the members' own records, and the series may have further members that aren't given here. A pair of members is compared in the methods that have both. The methods disagree on it if two put it in opposite orders, each by more than any stated margin, and it's otherwise too close to tell if one is within that margin. Signs are counted likewise. A percentage is null where the mean size is within the margin. Agreement between methods doesn't show that they're right.", "quantities": [{"quantity": "the reaction's enthalpy at 298 K, in kJ/mol", "methods_and_checks": ["Single points, in Gaussian bases, on PBE0-D3(BJ) structures, with shared vibrational and spin–orbit terms. CCSD(T) is in a triple-zeta basis, with MP2's correction to quadruple zeta. A member may never have been made. The check that follows covers only the members that are marked as within it. On 16 measured enthalpies of reductive elimination (of H2, CH4, SiH4 or a halogen, mostly from groups 13 and 14), ωB97M-V is off by a mean of 11 kJ/mol (3.7%), and passes the marks that were set beforehand."], "members": [{"member": "ZrCl3(NiPr2)", "ωB97M-V": 80.5, "PBE0-D3(BJ)": 89.7, "r²SCAN-D4": 80.0, "ωB97M(2)": 86.3, "CCSD(T)": 83.2}, {"member": "HfCl3(NiPr2)", "ωB97M-V": 77.3, "PBE0-D3(BJ)": 85.6, "r²SCAN-D4": 76.2, "ωB97M(2)": 84.1, "CCSD(T)": 78.8}, {"member": "SiCl3(NiPr2)", "ωB97M-V": 60.1, "PBE0-D3(BJ)": 67.7, "r²SCAN-D4": 57.1, "ωB97M(2)": 61.8, "CCSD(T)": 58.0}, {"member": "GeCl3(NiPr2)", "ωB97M-V": 65.3, "PBE0-D3(BJ)": 72.5, "r²SCAN-D4": 62.7, "ωB97M(2)": 67.1, "CCSD(T)": 63.7}, {"member": "SnCl3(NiPr2)", "ωB97M-V": 66.9, "PBE0-D3(BJ)": 74.9, "r²SCAN-D4": 65.1, "ωB97M(2)": 70.0, "CCSD(T)": 66.6}], "agreement": {"margin": 4.0, "all methods": {"on_each_member's_sign": {"agree": 5, "disagree": 0}, "on_each_pair's_order": {"agree": 8, "disagree": 0, "too_close_to_tell": 2}}, "PBE0-D3(BJ) against ωB97M-V": {"on_each_member's_sign": {"agree": 5, "disagree": 0}, "on_each_pair's_order": {"agree": 8, "disagree": 0, "too_close_to_tell": 2}, "mean_difference": 8.06, "mean_absolute_difference_as_percent_of_the_mean_size": 11.5, "mean_absolute_difference_in_changes_between_members_as_percent_of_their_mean_size": 8.9}, "r²SCAN-D4 against ωB97M-V": {"on_each_member's_sign": {"agree": 5, "disagree": 0}, "on_each_pair's_order": {"agree": 8, "disagree": 0, "too_close_to_tell": 2}, "mean_difference": -1.8, "mean_absolute_difference_as_percent_of_the_mean_size": 2.6, "mean_absolute_difference_in_changes_between_members_as_percent_of_their_mean_size": 12.3}, "ωB97M(2) against ωB97M-V": {"on_each_member's_sign": {"agree": 5, "disagree": 0}, "on_each_pair's_order": {"agree": 8, "disagree": 0, "too_close_to_tell": 2}, "mean_difference": 3.84, "mean_absolute_difference_as_percent_of_the_mean_size": 5.5, "mean_absolute_difference_in_changes_between_members_as_percent_of_their_mean_size": 26.9}, "CCSD(T) against ωB97M-V": {"on_each_member's_sign": {"agree": 5, "disagree": 0}, "on_each_pair's_order": {"agree": 8, "disagree": 0, "too_close_to_tell": 2}, "mean_difference": 0.04, "mean_absolute_difference_as_percent_of_the_mean_size": 2.3, "mean_absolute_difference_in_changes_between_members_as_percent_of_their_mean_size": 24.1}}}, {"quantity": "the saddle point's enthalpy over the separate reactants at 298 K, in kJ/mol", "methods_and_checks": ["Single points, in Gaussian bases, on PBE0-D3(BJ) structures, with shared vibrational and spin–orbit terms. CCSD(T) is in a triple-zeta basis, with MP2's correction to quadruple zeta. A member may never have been made. The check that follows covers only the members that are marked as within it. A check on 9 measured activation energies (of β-hydride elimination from alkyls of B, Al and Ga, and of the decay of SiH4, Si2H6 and GeH4) missed its marks, as only 5 gave a saddle in PBE0. With ωB97M-V added for such saddles, 9 of the same cases give one, and ωB97M-V is off by a mean of 10 kJ/mol (6.3%), and most on Si2H6, whose saddle lies under its products. Its changes between like molecules are 83% off, and too few are clear for a verdict."], "members": [{"member": "ZrCl3(NiPr2)", "ωB97M-V": 276.4, "PBE0-D3(BJ)": 267.9, "r²SCAN-D4": 248.7, "ωB97M(2)": 274.7, "CCSD(T)": 278.1}, {"member": "HfCl3(NiPr2)", "ωB97M-V": 283.5, "PBE0-D3(BJ)": 272.4, "r²SCAN-D4": 251.4, "ωB97M(2)": 281.5, "CCSD(T)": 283.7}, {"member": "SiCl3(NiPr2)", "ωB97M-V": 284.9, "PBE0-D3(BJ)": 271.9, "r²SCAN-D4": 250.3, "ωB97M(2)": 286.1, "CCSD(T)": 286.1}, {"member": "GeCl3(NiPr2)", "ωB97M-V": 280.2, "PBE0-D3(BJ)": 265.4, "r²SCAN-D4": 242.2, "ωB97M(2)": 279.1, "CCSD(T)": 277.7}, {"member": "SnCl3(NiPr2)", "ωB97M-V": 288.9, "PBE0-D3(BJ)": 254.2, "r²SCAN-D4": 231.7, "ωB97M(2)": 281.2, "CCSD(T)": 269.6}], "agreement": {"margin": 4.0, "all methods": {"on_each_member's_sign": {"agree": 5, "disagree": 0}, "on_each_pair's_order": {"agree": 1, "disagree": 4, "too_close_to_tell": 5}}, "PBE0-D3(BJ) against ωB97M-V": {"on_each_member's_sign": {"agree": 5, "disagree": 0}, "on_each_pair's_order": {"agree": 2, "disagree": 3, "too_close_to_tell": 5}, "mean_difference": -16.4, "mean_absolute_difference_as_percent_of_the_mean_size": 5.8, "mean_absolute_difference_in_changes_between_members_as_percent_of_their_mean_size": 188.9}, "r²SCAN-D4 against ωB97M-V": {"on_each_member's_sign": {"agree": 5, "disagree": 0}, "on_each_pair's_order": {"agree": 1, "disagree": 3, "too_close_to_tell": 6}, "mean_difference": -37.9, "mean_absolute_difference_as_percent_of_the_mean_size": 13.4, "mean_absolute_difference_in_changes_between_members_as_percent_of_their_mean_size": 218.5}, "ωB97M(2) against ωB97M-V": {"on_each_member's_sign": {"agree": 5, "disagree": 0}, "on_each_pair's_order": {"agree": 4, "disagree": 0, "too_close_to_tell": 6}, "mean_difference": -2.26, "mean_absolute_difference_as_percent_of_the_mean_size": 1.0, "mean_absolute_difference_in_changes_between_members_as_percent_of_their_mean_size": 63.0}, "CCSD(T) against ωB97M-V": {"on_each_member's_sign": {"agree": 5, "disagree": 0}, "on_each_pair's_order": {"agree": 3, "disagree": 3, "too_close_to_tell": 4}, "mean_difference": -3.74, "mean_absolute_difference_as_percent_of_the_mean_size": 1.8, "mean_absolute_difference_in_changes_between_members_as_percent_of_their_mean_size": 153.9}}}]}